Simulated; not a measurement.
{"material": "amorphous SiO₂/largely crystalline HfO₂ with an oxide layer of 75% Rb and 25% Ti", "family": "dipole layers between amorphous silica and largely crystalline hafnia", "design": {"dopant": "Ti", "codopant": "Rb", "share": 75}, "added_cations_1e14_per_cm2": {"Rb": 5.44, "Ti": 1.81}, "method": "Learned potentials made this structure. NEP89 quenched the two films, and PET-MAD relaxed them, and then, with every mass set to 25 u, melted the middle of the stack at 5000 K, held it at 3200 K for 4.5 ps, cooled it to 1400 K in 9 ps and then to 100 K, and relaxed it. r²SCAN at 500 eV (PAW, Γ point, dipole correction) then relaxed it for up to 12 steps, towards 0.12 eV/Å. Atoms tagged 0 stayed where the potentials put them, and those tagged 2 moved as one body. The undoped stacks' and crystalline oxides' values were calculated beforehand in the DFT code, with the same PAW files. A threshold shift is the vacuum step of a blank, which is the same stack with a layer of HfO₂, less this stack's.", "check_against_measurements": "This method missed its check: for six elements, differences between mean shifts were 0.32 V off, where 0.25 was allowed and predicting no change gives 0.44. That supports a large change's direction, and not its size. The other quantities are unchecked. No measured shift was compared for Rb. Measured with Ti alone, in other stacks: about +0.25 V for 1 nm of its oxide (Maeng et al., Applied Physics Letters 96, 082905, 2010).", "limits": "There is no silicon channel, gate metal or fixed charge, and the layer was put at the interface by hand. The potentials have no explicit long-range electrostatics. PET-MAD's energies favour large dipoles more than r²SCAN's do, so it probably exaggerates differences between layers. The slab's free faces can set its gap. The melt's height is fixed by an assumed volume for each oxide, which the added thickness mostly repeats.", "note": "This is one small glass. Its step scatters from glass to glass by 0.6 to 1.2 V, depending on the layer, so only the mean of many is a prediction. A state's shares are as the DFT code divides it among the atoms, and another division would give other shares.", "zero_of_the_shifts": "The blank only adds HfO₂ to HfO₂, which should shift nothing, yet its vacuum step lies 0.26 ± 0.05 V from that of the stack with no layer, for an unknown cause. So the zero of these shifts is unsure by about that much, and those from the blank were mostly more negative than the measured ones.", "threshold_shift_of_all_cells_V": {"mean": -1.564, "standard_error": 0.106, "cells": 126, "mean_from_the_stack_with_no_layer": -1.302}, "r2SCAN": {"vacuum_step_hafnia_less_silica_eV": -3.425, "slab_gap_eV": 0.418, "highest_filled_state_shares": {"Si": 0.04, "O": 0.95, "Hf": 0.0, "Rb": 0.02, "Ti": 0.0}, "lowest_empty_state_shares": {"Si": 0.0, "O": 0.2, "Hf": 0.04, "Rb": 0.0, "Ti": 0.75}, "threshold_shift_V": 1.493, "largest_force_left_eV_per_angstrom": 0.105, "dopants": {"Rb": {"effective_coordination_number": 5.81, "oxygen_bond_angstrom": 2.931, "share_of_its_oxygens_on_Si": 0.85, "share_of_its_oxygens_on_Hf": 0.19}, "Ti": {"effective_coordination_number": 4.28, "oxygen_bond_angstrom": 1.869, "share_of_its_oxygens_on_Si": 0.25, "share_of_its_oxygens_on_Hf": 0.75}}, "Si_O_Si_bridges": 42, "oxygens_on_one_Si": 12, "O_O_bonds": 0}, "structure_from_the_learned_potentials": {"cell_angstrom": [10.5, 10.5, 29.0], "elements": "Si O O O O Si Si O O O Si O Si O O Si Si O Si Si O O O O O O O Si O O Si O O O O O O O Si O Si Si O O Si O Si O O O O Si O O O O Si O O O Si O O Si O O Si O O Si Si Si O Hf Hf O O O O O O O O Hf O Hf O O O O O Hf O Hf O Hf O O O O O Hf Hf O O Hf Hf O O O O O Hf Hf O O O O Hf Hf O O O O Hf Hf O O O O Hf Hf O O Hf Hf O Hf Hf O O O Hf O Rb O Rb O O Ti O Rb Rb Ti Rb Rb O O O", "tags": "000001011011011100101010101100101100001101100101011011011110000110100100221222121111112221212121122121112212111222111122122112111222222112212211111111111111111", "positions_angstrom": [[2.89, 8.423, 5.685], [7.888, 6.806, 6.033], [8.286, 2.009, 7.011], [9.665, 8.575, 5.537], [4.387, 8.602, 5.11], [2.501, 6.944, 10.912], [6.776, 9.222, 8.566], [4.744, 1.663, 10.513], [1.934, 7.04, 12.436], [8.072, 8.752, 7.703], [9.436, 9.142, 14.026], [0.753, 3.243, 10.321], [1.938, 3.24, 6.752], [6.393, 8.126, 9.719], [8.903, 2.652, 12.984], [5.558, 3.959, 9.556], [1.843, 8.073, 8.226], [3.144, 2.26, 6.272], [9.029, 1.193, 12.446], [1.388, 6.0, 6.227], [6.789, 0.172, 9.312], [4.971, 0.527, 5.52], [8.115, 8.604, 13.211], [1.742, 9.541, 5.328], [6.193, 4.221, 10.936], [8.966, 5.626, 8.221], [9.798, 0.131, 13.493], [3.993, 5.189, 16.62], [0.643, 9.047, 7.685], [0.4, 2.81, 6.448], [0.496, 1.68, 9.988], [2.182, 4.626, 5.989], [4.435, 9.778, 9.845], [5.054, 6.4, 16.965], [7.006, 9.18, 5.275], [5.868, 2.868, 5.964], [1.496, 6.551, 7.758], [10.315, 5.756, 5.929], [3.191, 1.606, 11.215], [6.376, 10.073, 14.527], [8.16, 8.385, 6.108], [6.894, 9.693, 13.02], [7.527, 0.472, 12.257], [10.125, 0.452, 6.057], [8.85, 5.644, 6.598], [1.999, 0.996, 10.214], [0.329, 9.528, 6.147], [1.891, 8.066, 9.845], [4.987, 1.571, 8.023], [3.002, 3.23, 11.211], [0.73, 5.741, 14.647], [9.874, 1.693, 7.029], [9.899, 1.061, 11.046], [5.693, 9.029, 12.145], [2.157, 7.042, 5.25], [4.087, 7.355, 10.957], [5.122, 8.555, 10.692], [2.102, 5.525, 10.317], [3.244, 1.01, 12.659], [5.635, 9.435, 7.44], [4.702, 1.822, 6.431], [6.578, 3.609, 8.326], [3.113, 8.473, 7.302], [0.527, 6.671, 13.291], [9.894, 6.133, 12.362], [1.97, 3.516, 8.337], [2.386, 3.983, 9.851], [10.328, 1.296, 8.514], [8.047, 4.34, 6.134], [5.214, 0.665, 9.352], [7.188, 3.207, 6.856], [5.518, 9.542, 5.826], [3.538, 2.215, 22.063], [0.038, 0.744, 23.456], [1.783, 7.414, 18.394], [7.034, 2.214, 22.067], [5.283, 4.702, 23.833], [5.289, 7.143, 23.883], [5.031, 6.098, 19.774], [5.29, 9.951, 23.829], [10.034, 0.84, 18.387], [9.258, 3.948, 16.34], [8.749, 9.24, 20.187], [3.504, 10.169, 19.626], [1.078, 0.499, 16.297], [0.251, 4.729, 19.747], [0.035, 4.742, 21.876], [0.032, 7.466, 22.07], [0.043, 9.994, 21.871], [3.512, 8.574, 18.276], [1.79, 9.949, 23.827], [5.612, 7.558, 18.438], [3.535, 4.743, 21.877], [3.56, 4.759, 19.803], [0.036, 2.217, 22.069], [6.92, 4.951, 19.708], [0.315, 8.879, 17.973], [3.536, 7.464, 22.073], [8.784, 4.702, 23.831], [8.789, 4.018, 20.066], [7.04, 7.462, 22.064], [1.603, 1.821, 17.789], [0.556, 4.819, 16.424], [0.144, 5.983, 18.119], [1.79, 1.89, 23.879], [3.539, 0.744, 23.454], [5.375, 2.262, 18.416], [8.782, 7.146, 23.89], [1.732, 0.708, 19.696], [5.86, 1.368, 16.613], [0.138, 3.265, 18.391], [3.542, 9.988, 21.872], [7.036, 5.996, 23.46], [8.784, 3.332, 22.358], [5.273, 3.519, 20.21], [2.518, 5.962, 17.05], [1.73, 8.687, 20.194], [0.22, 8.192, 13.9], [7.035, 0.746, 23.458], [8.786, 8.582, 22.355], [5.372, 8.811, 20.175], [1.784, 4.698, 23.831], [8.79, 9.955, 23.823], [1.98, 6.073, 19.861], [8.704, 2.685, 17.818], [1.785, 8.58, 22.355], [6.927, 3.749, 18.081], [1.716, 3.239, 16.403], [5.172, 0.8, 19.87], [5.284, 1.895, 23.886], [5.285, 3.334, 22.358], [5.289, 8.58, 22.356], [1.78, 7.141, 23.885], [7.036, 9.992, 21.875], [0.031, 5.994, 23.461], [6.95, 10.172, 19.757], [1.873, 3.552, 20.223], [1.787, 3.332, 22.356], [3.533, 5.994, 23.463], [4.088, 4.049, 17.933], [8.784, 1.895, 23.885], [7.037, 4.74, 21.876], [0.14, 9.936, 19.78], [7.376, 1.43, 18.936], [7.955, 5.034, 14.05], [8.529, 1.057, 16.46], [8.836, 4.318, 10.542], [7.339, 6.663, 18.902], [9.033, 9.216, 15.615], [10.068, 10.25, 16.794], [6.633, 9.385, 17.78], [5.36, 2.83, 13.351], [3.057, 9.423, 14.235], [6.946, 0.057, 16.247], [9.428, 7.624, 10.029], [1.269, 3.024, 13.482], [4.178, 4.525, 15.232], [3.522, 1.264, 18.08], [4.066, 4.292, 9.188]]}, "structure_after_r2SCAN": {"cell_angstrom": [10.5, 10.5, 29.0], "elements": "Si O O O O Si Si O O O Si O Si O O Si Si O Si Si O O O O O O O Si O O Si O O O O O O O Si O Si Si O O Si O Si O O O O Si O O O O Si O O O Si O O Si O O Si O O Si Si Si O Hf Hf O O O O O O O O Hf O Hf O O O O O Hf O Hf O Hf O O O O O Hf Hf O O Hf Hf O O O O O Hf Hf O O O O Hf Hf O O O O Hf Hf O O O O Hf Hf O O Hf Hf O Hf Hf O O O Hf O Rb O Rb O O Ti O Rb Rb Ti Rb Rb O O O", "tags": "000001011011011100101010101100101100001101100101011011011110000110100100221222121111112221212121122121112212111222111122122112111222222112212211111111111111111", "positions_angstrom": [[2.89, 8.423, 5.685], [7.888, 6.806, 6.033], [8.286, 2.009, 7.011], [9.665, 8.575, 5.537], [4.387, 8.602, 5.11], [2.556, 6.982, 10.851], [6.776, 9.222, 8.566], [4.752, 1.635, 10.532], [1.981, 7.229, 12.341], [8.072, 8.752, 7.703], [9.455, 9.291, 13.937], [0.777, 3.286, 10.315], [1.938, 3.24, 6.752], [6.429, 8.127, 9.73], [8.744, 2.73, 12.914], [5.575, 4.042, 9.527], [1.843, 8.073, 8.226], [3.144, 2.26, 6.272], [8.97, 1.301, 12.332], [1.388, 6.0, 6.227], [6.787, 0.176, 9.307], [4.971, 0.527, 5.52], [8.126, 8.688, 13.2], [1.742, 9.541, 5.328], [6.196, 4.328, 10.908], [8.966, 5.626, 8.221], [9.762, 0.283, 13.408], [4.321, 5.653, 16.296], [0.643, 9.047, 7.685], [0.4, 2.81, 6.448], [0.521, 1.73, 9.948], [2.182, 4.626, 5.989], [4.438, 9.767, 9.83], [5.37, 6.872, 16.661], [7.006, 9.18, 5.275], [5.868, 2.868, 5.964], [1.496, 6.551, 7.758], [10.315, 5.756, 5.929], [3.194, 1.62, 11.199], [6.473, 10.3, 14.406], [8.16, 8.385, 6.108], [6.919, 9.773, 12.912], [7.539, 0.487, 12.064], [10.125, 0.452, 6.057], [8.85, 5.644, 6.598], [2.007, 1.028, 10.182], [0.329, 9.528, 6.147], [1.931, 8.106, 9.828], [4.987, 1.571, 8.023], [3.022, 3.246, 11.194], [0.967, 5.983, 14.449], [9.874, 1.693, 7.029], [9.906, 1.168, 11.007], [5.694, 9.051, 12.137], [2.157, 7.042, 5.25], [4.15, 7.33, 10.916], [5.147, 8.559, 10.664], [2.131, 5.548, 10.333], [3.205, 1.033, 12.648], [5.635, 9.435, 7.44], [4.702, 1.822, 6.431], [6.578, 3.609, 8.326], [3.113, 8.473, 7.302], [0.577, 6.874, 13.137], [9.909, 6.296, 12.289], [1.97, 3.516, 8.337], [2.401, 4.005, 9.838], [10.328, 1.296, 8.514], [8.047, 4.34, 6.134], [5.215, 0.665, 9.344], [7.188, 3.207, 6.856], [5.518, 9.542, 5.826], [3.874, 2.743, 21.731], [0.374, 1.273, 23.124], [2.102, 7.866, 18.07], [7.37, 2.742, 21.735], [5.619, 5.23, 23.501], [5.625, 7.671, 23.552], [5.365, 6.58, 19.454], [5.626, 10.48, 23.497], [10.348, 1.275, 18.047], [9.554, 4.295, 16.011], [9.077, 9.72, 19.874], [3.832, 10.638, 19.276], [1.336, 0.902, 15.936], [0.581, 5.178, 19.424], [0.371, 5.27, 21.544], [0.368, 7.994, 21.738], [0.379, 10.522, 21.54], [3.833, 9.018, 17.955], [2.126, 10.477, 23.495], [5.942, 8.021, 18.116], [3.871, 5.271, 21.545], [3.888, 5.248, 19.462], [0.372, 2.745, 21.738], [7.252, 5.419, 19.363], [0.654, 9.326, 17.65], [3.872, 7.992, 21.741], [9.12, 5.23, 23.499], [9.121, 4.494, 19.767], [7.376, 7.99, 21.732], [1.925, 2.208, 17.407], [0.842, 5.159, 16.194], [0.452, 6.423, 17.83], [2.126, 2.418, 23.547], [3.875, 1.272, 23.122], [5.688, 2.728, 18.076], [9.118, 7.674, 23.558], [2.053, 1.165, 19.35], [6.206, 1.847, 16.311], [0.473, 3.694, 18.073], [3.878, 10.516, 21.54], [7.372, 6.524, 23.128], [9.12, 3.86, 22.026], [5.599, 4.01, 19.885], [2.847, 6.4, 16.764], [2.061, 9.162, 19.874], [0.251, 8.367, 13.813], [7.371, 1.275, 23.126], [9.122, 9.11, 22.023], [5.688, 9.297, 19.861], [2.12, 5.226, 23.5], [9.126, 10.483, 23.491], [2.31, 6.551, 19.55], [9.019, 3.098, 17.487], [2.121, 9.108, 22.023], [7.262, 4.204, 17.757], [2.081, 3.636, 16.092], [5.489, 1.28, 19.54], [5.62, 2.423, 23.554], [5.621, 3.862, 22.026], [5.625, 9.108, 22.024], [2.116, 7.669, 23.553], [7.373, 10.52, 21.543], [0.367, 6.522, 23.129], [7.267, 10.651, 19.443], [2.221, 4.037, 19.906], [2.123, 3.86, 22.024], [3.869, 6.522, 23.131], [4.434, 4.509, 17.608], [9.12, 2.423, 23.553], [7.373, 5.268, 21.544], [0.468, 10.391, 19.434], [7.7, 1.892, 18.636], [7.774, 5.275, 13.783], [8.831, 1.454, 16.154], [8.848, 4.344, 10.465], [7.675, 7.126, 18.557], [9.129, 9.506, 15.54], [10.316, 10.672, 16.461], [6.924, 9.851, 17.512], [5.352, 2.935, 13.227], [3.242, 9.335, 14.034], [7.222, 0.455, 15.972], [9.467, 7.62, 9.89], [1.114, 3.116, 13.308], [4.548, 5.016, 14.909], [3.847, 1.68, 17.73], [4.07, 4.316, 9.171]]}, "run_times": ["melt and quench of 2 cells with the learned potential PET-MAD, 64 runs (159 atoms): 2,963 to 5,869 s each on 4 vCPUs (AMD EPYC, Intel Xeon).", "r²SCAN relaxation, 126 runs (159 atoms): 98 to 1,283 s each on 16 vCPUs (AMD EPYC, Intel Xeon).", "HSE06 single point, 4 runs (159 atoms): 597 to 708 s each on 16 vCPUs (AMD EPYC)."]}